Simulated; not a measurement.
{"formula": "CsTaS3", "space_group": "P6_3mc", "property": "band gap", "method": {"name": "HSE06, without phonons or spin–orbit coupling, but for the values that name the coupling", "program": "dft", "known_error": "In our tests on 150 semiconductors to which it gave 1 to 4 eV, HSE06 missed the measured gap by 0.3 eV on average, and was up to about 1 eV too narrow in ionic ones."}, "notes": ["The change that spin–orbit coupling makes to the gap is from HSE06 made self-consistent with it."], "caution": "The crystal's structure or ground state is in some doubt; see the notes after the results.", "values": {"band_gap_eV": 1.06, "gap_type": "direct", "valence_top_at": "Γ", "conduction_bottom_at": "Γ", "least_direct_gap_eV": 1.06, "band_gap_with_spin_orbit_eV": 1.06, "least_direct_gap_with_spin_orbit_eV": 1.06}, "structure": {"cell": {"a": 7.277, "c": 5.995}, "sites": [["Cs", "2b", "1/3", "2/3", 0], ["Ta", "2a", 0, 0, 0.2039], ["S", "6c", 0.1561, 0.8439, 0.5003]], "relaxed_in": "r²SCAN+rVV10", "starting_structure": "a calculated one from the Materials Project"}, "ground_state": {"method": "r²SCAN+rVV10", "program": "dft", "energy_above_hull_meV_per_atom": 13, "band_gap_eV": 0.55, "band_gap_with_spin_orbit_eV": 0.54, "magnetic_order": "none"}, "notes_on_the_results": {"notes": ["The remaining notes are on the crystal's structure and ground state.", "The crystal lies 13 meV per atom above another structure of this formula, one from Alexandria in space group Pnma."]}, "run_times": {"this_property": ["HSE06 single point with band energies (10 atoms, 80 k-points, bands at 1 k-point): 26 s on 16 vCPUs (AMD EPYC).", "HSE06 single point (10 atoms, 3×3×3 k-mesh): 7 s on 16 vCPUs (AMD EPYC).", "HSE06+SOC single point (10 atoms, 3×3×3 k-mesh): 31 s on 16 vCPUs (AMD EPYC).", "Together these used 17 vCPU-minutes."]}}